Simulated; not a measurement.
{"formula": "KGdTe2O8", "space_group": "Cmcm", "property": "Mössbauer parameters", "of": {"nucleus": "155Gd"}, "method": {"name": "r²SCAN", "program": "dft", "known_error": "In our tests its isomer shifts missed 17 measured ones by 0.02 mm/s on average, of a range of 0.7."}, "notes": ["The parameters are for atoms at rest. Velocities are for the γ ray of 86.5 keV. The coupling is eQVzz, for the ground level's tabulated quadrupole moment Q of +1270 mb (Stone, IAEA, INDC(NDS)-0833, 2021).", "The isomer shift is against a source in SmPd₃, from the density at the nucleus by a straight line that is fitted to the measured shifts of 17 sites. Thirteen of those sites are in closely related silicides, and none is in an oxide. In our tests on three metals, Vzz was 0.4 to 1.6 times the measured one.", "Spin–orbit coupling is left out, which can move the gradients at and beside Gd and Te. In our tests it moved some heavy elements' by next to nothing, and Bi's in Bi₂Se₃ by over half.", "The gradients are those of the magnetic state, whose order, uneven filling of the orbitals or slight distortion can give a site a gradient or an asymmetry that the structure's symmetry forbids.", "The remaining notes are on the crystal's structure and ground state.", "The gap in r²SCAN is typically 20 to 30% too narrow, by our tests.", "r²SCAN can choose the wrong magnetic order, or give one to a crystal that really has none."], "caution": "The crystal's structure or ground state is in some doubt; see the notes after the results.", "values": {"sites": {"Gd": {"isomer_shift_mm_per_s": 0.58, "quadrupole_coupling_mm_per_s": -2.33, "Vzz_1e21_V_per_m2": -5.29, "asymmetry": 0.5, "Vzz_axis": "along a"}}}, "structure": {"cell": {"a": 8.385, "b": 10.349, "c": 7.434}, "sites": [["K", "4c", 0, 0.1731, 0.25], ["Gd", "4c", 0, 0.7727, 0.25], ["Te", "8e", 0.3124, 0, 0], ["O", "8f", 0, 0.383, 0.0374], ["O", "8g", 0.1735, 0.5705, 0.25], ["O", "16h", 0.172, 0.1285, 0.5597]], "relaxed_in": "r²SCAN", "starting_structure": "a guess, made by putting other elements into another crystal's structure, and relaxing or resizing it with learned potentials"}, "ground_state": {"method": "r²SCAN", "program": "dft", "energy_above_hull_meV_per_atom": 0, "magnetic_order": "ferromagnetic", "kind_of_order_is_decided_in_this_method": false}, "notes_on_the_results": {"notes": ["No hyperfine field is given, since in our tests at Eu and Gd its contact part was 3 to 8 times the whole measured field.", "The remaining notes are on the crystal's structure and ground state.", "The magnetic order is undecided, since the lowest states are too close to rank with confidence.", "The gap depends on the order: in r²SCAN and on the same k-points, another state, with opposed spins and no net moment, has a gap that is 0.06 eV wider."]}, "run_times": {"this_property": ["r²SCAN single point with electric field gradients (24 atoms, 128 k-points, spin-polarised): 48 s on 16 vCPUs (Intel Xeon)."]}}